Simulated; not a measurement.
{"formula": "Li3Lu(BO3)2", "space_group": "P2_1/c", "property": "spin–orbit splittings at the band edges", "method": {"name": "r²SCAN with spin–orbit coupling", "program": "dft", "known_error": "In our tests on 11 semiconductors with no atom heavier than tellurium, r²SCAN's split-off energies were typically 5% under the measured ones (in Carrier and Wei, arXiv:cond-mat/0403409), while its gaps are usually too narrow, and its spin splittings have had only one test against measurement (Sakano et al., arXiv:1205.3005)."}, "notes": ["The bands, and so the gap, were made self-consistent with spin–orbit coupling, with no atom moved.", "The crystal has an inversion, which with time reversal keeps every level twofold, so no band's spins are split.", "r²SCAN puts lutetium's filled 4f level too high, so it may form the valence top here or mix into it, where a real crystal's doesn't.", "Coordinates of k are in the reciprocal axes of the conventional cell.", "The remaining notes are on the crystal's structure and ground state.", "The gap in r²SCAN is typically 20 to 30% too narrow, by our tests."], "structure": {"cell": {"a": 4.788, "b": 6.111, "c": 9.512, "beta": 118.99}, "sites": [["Li", "2a", 0, 0, 0], ["Li", "4e", 0.3137, 0.2488, 0.7953], ["Lu", "2c", 0, 0, 0.5], ["B", "4e", 0.3903, 0.684, 0.3772], ["O", "4e", 0.1162, 0.7255, 0.3852], ["O", "4e", 0.3181, 0.2446, 0.9954], ["O", "4e", 0.3834, 0.578, 0.247]], "relaxed_in": "r²SCAN", "starting_structure": "a guess, made by putting other elements into another crystal's structure, and relaxing or resizing it with learned potentials"}, "values": {"r²SCAN_gap_without_the_coupling_eV": 5.35, "r²SCAN_gap_with_the_coupling_eV": 5.29, "valence_top_at": "zone-boundary point k = (0.5, 0, 0)", "conduction_bottom_at": "Γ", "valence_spin_splitting_meV": 0, "valence_spin_splitting_coefficient_α_eV_Å": 0, "conduction_spin_splitting_meV": 0, "conduction_spin_splitting_coefficient_α_eV_Å": 0}, "ground_state": {"method": "r²SCAN", "program": "dft", "energy_above_hull_meV_per_atom": 7, "magnetic_order": "none"}, "notes_on_the_results": {"notes": ["Without the coupling, neither edge is a threefold level that lies clear of the other bands, so no split-off energy is given."]}, "run_times": {"this_property": ["r²SCAN+SOC single point with band energies (24 atoms, 40 k-points, with a search for the band edges over many further k-points): 17 s on 16 vCPUs (Intel Xeon)."]}}